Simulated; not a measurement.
{"film": "amorphous La₂Hf₂O₇", "guest": "Ta", "method": "Plane-wave PAW DFT in our DFT code, at Γ, in fixed periodic cells with one added atom of the guest. Many starts were proposed by a learned potential, and r²SCAN found every structure here, with a cutoff of 330 eV, coarse grids and a held total spin. Energies are single points at those structures, with a free spin and the program's search for lower electronic states, in r²SCAN, r²SCAN+rVV10 and PBEsol at 570 eV, and in HSE06 and DD-PBE0 at 510 eV. (The cutoffs are smooth, and the program's warnings quote their upper ends, 10% higher.) Another method may prefer another site, spin or path than r²SCAN's. DD-PBE0 is PBE0 with 1/ε∞ of exact exchange, here 0.24. A full shell with a wide gap was tested for a magnetic state only in r²SCAN. There is no spin–orbit coupling, and no thermal or zero-point term. A cell's highest filled and lowest empty Kohn–Sham levels are given where they lie at the guest, shifted for its images, which can put them outside the gap.", "cells": "The film is modelled by 6 periodic cells, with no surface, which were chosen from 8 for a low energy and a wide gap. First the learned potential PET-MAD-S 1.6 quenched them from the melt at a median rate of about 80 K/ps, with springs to keep hot anions from pairing. r²SCAN, in an earlier build of our DFT code, then aged each by keeping whichever of over 100 local disturbances lowered it, and r²SCAN+rVV10 relaxed it to zero stress. This record uses 2 of them.", "check_against_measurements": "We found no measured energy of solution or charge level to check these against. Ten ions' bonds in silica, two silicate glasses and As₂Se₃ were a mean of 3.7% from those in X-ray absorption, and mostly too long, which missed our mark of 3%. The measured ions have compensating charges nearby, which these lack, and six are in a glass of another composition.", "known_errors": "Cells scatter by a median 0.14 eV, and in 10 trials another seed's first search moved the stablest energy by a mean of 0.15 eV (each about 6% of a typical one), and at worst by 0.65 eV. In cells four times as large, 9 energies at charge +1 moved by a mean of 0.02 eV (about 1%), 16 at +2 by 0.10 eV (2%), and 10 at higher charges by 0.25 eV (5%), and at worst by 0.53 eV. About a tenth of charged sites have a potential that is centred away from the guest, and can be further off. VASP's r²SCAN, at the same structures, differed from 21 energies of solution by a mean of 0.04 eV (1.5%). A search twice as hard found a site over 0.1 eV lower for 16 of 81 charges, and ended that much higher for 3. Real films have rarer and deeper sites, and other defects, than a few small cells do, and their density may differ.", "film_alone": {"atoms_in_a_cell": {"Hf": 20, "La": 20, "O": 70}, "density_g_per_cm3": 7.73, "r²SCAN_permittivity_at_Γ_as_a_median_of_three_cells": {"static": 21.91, "optical": 4.13}, "gap_at_Γ_eV": {"r²SCAN": 4.1, "r²SCAN+rVV10": 4.03, "PBEsol": 3.6, "HSE06": 5.19, "DD-PBE0": 5.84}}, "definitions": "An energy of solution is that of moving one atom from its own crystal (bcc Ta, relaxed in each semilocal method on a dense mesh), or from the vacuum, to the lowest site found in a cell. Any electrons go to or from the middle of that method's gap. A real contact sets another Fermi level, and each eV higher adds the charge × 1 eV, so a negative energy needn't mean that the metal dissolves. A charge is the whole cell's, and needn't be the guest's oxidation state. Its images are corrected by Kumagai and Oba's scheme. Charges from 0 to +5 were tried. A learned potential relaxed over 100 starts in a cell, in its voids and its bonds, and at each charge r²SCAN relaxed the lowest few and some others. In cell 1 r²SCAN also started from low sites found there for Ni, Mo and Ir. In cell 2 r²SCAN also started from low sites found there for Mo and Ru. The guest replaces no atom, so a slow reaction with the film could end lower. A charge has values only if r²SCAN leaves no loose electron, hole or spin in the film in at least half of the cells, though the film's own bonds may take up or give a pair of electrons. A level under 0 or over the gap lies in a band. Two of the film's atoms count as bonded up to 0.33 Å over their covalent radii's sum, unless both are Si, Ge, B or P and they share two or more N, O or C neighbours. A bond is listed as broken or made only if their distance also changes by over 0.5 Å, and a metal's contacts with metals, Si or Ge aren't listed.", "stablest_charge_at_mid-gap": {"r²SCAN": "+5", "r²SCAN+rVV10": "+5", "PBEsol": "+5", "HSE06": "+5", "DD-PBE0": "+5"}, "references'_moments_μB": {"the_free_atom": 3.0}, "mean_charge_levels_over_the_valence_edge_eV": {"r²SCAN": {"+5/+2": 3.03, "+2/+1": 3.29, "+1/0": 3.79}, "r²SCAN+rVV10": {"+5/+2": 3.02, "+2/+1": 3.25, "+1/0": 3.79}, "PBEsol": {"+5/+3": 2.71, "+3/+2": 2.74, "+2/+1": 3.11, "+1/0": 3.23}, "HSE06": {"+5/+3": 3.75, "+3/+2": 3.8, "+2/+1": 4.11, "+1/0": 4.53}, "DD-PBE0": {"+5/+3": 4.08, "+3/+2": 4.14, "+2/+1": 4.43, "+1/0": 4.88}}, "methods_agree_on": {"the_stablest_charge": true, "the_sign_from_its_crystal": true, "the_sign_from_the_free_atom": true}, "by_charge": {"0": {"mean_from_its_crystal_eV": {"r²SCAN": 3.33, "r²SCAN+rVV10": 3.12, "PBEsol": 3.14}, "mean_from_the_free_atom_eV": {"r²SCAN": -4.58, "r²SCAN+rVV10": -5.19, "PBEsol": -5.79, "HSE06": -3.96, "DD-PBE0": -3.96}, "r²SCAN_lowest_sites": {"cell 1": {"film's_bonds_changed": {"broken": {"Hf–O": 1, "La–O": 3}, "made": {"La–O": 4}}, "neighbours_Å": "O 1.94, O 1.96, O 2.10, O 2.11, La 3.28", "guest's_Bader_charge_e": 1.34, "cell's_moment_μB": 1.0, "guest's_Hirshfeld_moment_μB": 0.33, "atoms_within_3.6_Å_of_the_guest_xyz": "O 0.77 1.29 -1.23; O -1.48 -0.42 1.21; O -1.55 -0.03 -1.41; O 1.37 0.21 1.60; La 1.14 2.55 1.27; Hf -2.92 -0.99 -0.29; O -1.71 -2.70 0.20; Hf 2.82 -1.10 1.05; La 0.60 -2.99 -1.18; O 3.24 -0.09 -0.68; Hf -1.91 1.07 2.61"}, "cell 2": {"from_its_crystal_eV": 2.99, "film's_bonds_changed": {"broken": {"Hf–O": 2, "La–O": 19}, "made": {"Hf–O": 1, "La–O": 18}}, "neighbours_Å": "O 1.89, O 1.96, O 2.06, O 2.80, O 2.91, La 3.47", "guest's_Bader_charge_e": 1.2, "cell's_moment_μB": 1.0}}}, "+1": {"mean_from_its_crystal_eV": {"r²SCAN": 1.59, "r²SCAN+rVV10": 1.34, "PBEsol": 1.71}, "mean_from_the_free_atom_eV": {"r²SCAN": -6.33, "r²SCAN+rVV10": -6.96, "PBEsol": -7.22, "HSE06": -5.89, "DD-PBE0": -5.92}, "r²SCAN_lowest_sites": {"cell 1": {"charge_correction_in_that_eV": 0.04, "film's_bonds_changed": {"broken": {"Hf–O": 1, "La–O": 3}, "made": {"La–O": 4}}, "neighbours_Å": "O 1.93, O 1.97, O 2.13, O 2.24, La 3.13, La 3.61", "guest's_Bader_charge_e": 1.55, "cell's_moment_μB": 2.0, "guest's_Hirshfeld_moment_μB": 0.65, "highest_filled_level": {"over_the_film's_valence_edge_eV": 3.01, "share_on_the_guest": 0.56}, "atoms_within_3.6_Å_of_the_guest_xyz": "O 1.81 0.57 0.34; O -1.85 -0.59 0.28; O 0.44 -1.29 1.64; O -0.21 1.44 -1.70; La -0.75 2.85 1.07; Hf 2.40 -0.63 2.08; O -0.56 -2.88 -1.70; La 0.94 -3.32 -0.05"}, "cell 2": {"from_its_crystal_eV": 1.19, "charge_correction_in_that_eV": 0.03, "film's_bonds_changed": {"broken": {"Hf–O": 2, "La–O": 19}, "made": {"Hf–O": 1, "La–O": 17}}, "neighbours_Å": "O 1.89, O 1.96, O 2.06, O 2.80, O 2.93, La 3.47", "guest's_Bader_charge_e": 1.22, "cell's_moment_μB": 0, "highest_filled_level": {"over_the_film's_valence_edge_eV": 2.82, "share_on_the_guest": 0.41}, "atoms_within_3.6_Å_of_the_guest_xyz": "O -1.73 -0.74 0.20; O 0.75 0.38 1.77; O 1.08 1.21 -1.27; O 2.64 -0.91 -0.12; O -1.23 0.14 -2.66; Hf -0.86 2.07 -1.95; Hf 2.35 -0.25 -2.03; Hf 1.02 -1.44 2.75; La -0.85 -2.36 -2.37; O -2.55 2.24 -0.64; La -1.09 3.07 1.17; O -0.98 -1.91 2.74; Hf -2.74 -0.84 2.12; Hf 1.93 -2.98 -0.38"}}}, "+2": {"mean_from_its_crystal_eV": {"r²SCAN": 0.35, "r²SCAN+rVV10": 0.11, "PBEsol": 0.4}, "mean_from_the_free_atom_eV": {"r²SCAN": -7.56, "r²SCAN+rVV10": -8.19, "PBEsol": -8.53, "HSE06": -7.41, "DD-PBE0": -7.43}, "r²SCAN_lowest_sites": {"cell 1": {"charge_correction_in_that_eV": 0.3, "film's_bonds_changed": {"broken": {"La–O": 3}, "made": {"La–O": 2}}, "neighbours_Å": "O 2.00, O 2.05, O 2.07, O 2.11, O 2.12, La 3.22", "guest's_Bader_charge_e": 1.84, "cell's_moment_μB": 1.0, "guest's_Hirshfeld_moment_μB": 0.4, "highest_filled_level": {"over_the_film's_valence_edge_eV": 2.93, "share_on_the_guest": 0.34}}, "cell 2": {"from_its_crystal_eV": 0.07, "charge_correction_in_that_eV": 0.21, "film's_bonds_changed": {"broken": {"Hf–O": 2, "La–O": 19}, "made": {"Hf–O": 1, "La–O": 18}}, "neighbours_Å": "O 1.89, O 1.91, O 2.03, O 2.62, La 3.48", "guest's_Bader_charge_e": 1.51, "cell's_moment_μB": 1.0, "guest's_Hirshfeld_moment_μB": 0.52, "highest_filled_level": {"over_the_film's_valence_edge_eV": 2.23, "share_on_the_guest": 0.47}, "atoms_within_3.6_Å_of_the_guest_xyz": "O -1.75 -0.68 0.17; O 0.67 0.36 1.75; O 0.97 1.15 -1.37; O 2.48 -0.83 -0.19; O -1.27 0.12 -2.72; Hf -0.94 2.08 -2.05; Hf 2.37 -0.21 -2.14; Hf 0.96 -1.46 2.75; O -1.04 -1.91 2.69; O -2.57 2.21 -0.73; La -1.15 3.09 1.10; Hf 1.83 -2.95 -0.43; O 1.46 -2.18 -2.32; Hf -2.80 -0.84 2.07; La -0.98 -2.40 -2.48"}}}, "+3": {"mean_from_its_crystal_eV": {"r²SCAN": -0.62, "r²SCAN+rVV10": -0.88, "PBEsol": -0.55}, "mean_from_the_free_atom_eV": {"r²SCAN": -8.54, "r²SCAN+rVV10": -9.18, "PBEsol": -9.48, "HSE06": -8.62, "DD-PBE0": -8.65}, "r²SCAN_lowest_sites": {"cell 1": {"charge_correction_in_that_eV": 0.71, "film's_bonds_changed": {"broken": {"La–O": 5}, "made": {"La–O": 3}}, "neighbours_Å": "O 1.96, O 2.01, O 2.04, O 2.09, O 2.10, La 3.05, La 3.37", "guest's_Bader_charge_e": 2.07, "cell's_moment_μB": 0, "highest_filled_level": {"over_the_film's_valence_edge_eV": 2.23, "share_on_the_guest": 0.49}, "atoms_within_3.6_Å_of_the_guest_xyz": "O 0.59 -0.72 1.73; O 0.24 1.58 -1.22; O 2.03 0.10 -0.23; O -1.76 0.68 0.89; O -1.54 -0.43 -1.36; La 0.65 2.65 1.36; Hf 2.61 -1.11 1.36; Hf -3.08 -0.77 -0.10; O -2.09 -2.40 0.64; Hf 2.31 1.60 -1.69; La 0.30 -3.15 -1.16; La -1.05 1.04 -3.27"}, "cell 2": {"from_its_crystal_eV": -0.62, "charge_correction_in_that_eV": 0.54, "film's_bonds_changed": {"broken": {"Hf–O": 2, "La–O": 18}, "made": {"Hf–O": 1, "La–O": 17}}, "neighbours_Å": "O 1.84, O 1.89, O 2.00, O 2.25, La 3.54", "guest's_Bader_charge_e": 1.91, "cell's_moment_μB": 0, "highest_filled_level": {"over_the_film's_valence_edge_eV": 1.58, "share_on_the_guest": 0.48}, "lowest_empty_level": {"over_the_film's_valence_edge_eV": 3.24, "share_on_the_guest": 0.41}}}}, "+4": {"mean_from_its_crystal_eV": {"r²SCAN": -1.5, "r²SCAN+rVV10": -1.79, "PBEsol": -1.35}, "mean_from_the_free_atom_eV": {"r²SCAN": -9.42, "r²SCAN+rVV10": -10.09, "PBEsol": -10.28, "HSE06": -9.7, "DD-PBE0": -9.73}, "r²SCAN_lowest_sites": {"cell 1": {"charge_correction_in_that_eV": 1.01, "film's_bonds_changed": {"broken": {"Hf–O": 2, "La–O": 5}, "made": {"La–O": 6}}, "neighbours_Å": "O 1.96, O 1.99, O 1.99, O 2.09, O 2.17, O 2.19", "guest's_Bader_charge_e": 2.58, "cell's_moment_μB": 1.0, "guest's_Hirshfeld_moment_μB": 0.57, "highest_filled_level": {"over_the_film's_valence_edge_eV": 2.48, "share_on_the_guest": 0.46}}, "cell 2": {"from_its_crystal_eV": -1.32, "charge_correction_in_that_eV": 0.86, "film's_bonds_changed": {"broken": {"Hf–O": 3, "La–O": 14}, "made": {"Hf–O": 4, "La–O": 12}}, "neighbours_Å": "O 1.91, O 1.97, O 1.98, O 2.00, O 2.18", "guest's_Bader_charge_e": 2.53, "cell's_moment_μB": 1.0, "guest's_Hirshfeld_moment_μB": 0.5, "highest_filled_level": {"over_the_film's_valence_edge_eV": 2.04, "share_on_the_guest": 0.41}, "atoms_within_3.6_Å_of_the_guest_xyz": "O -1.64 0.32 -0.93; O -1.19 -0.64 1.43; O 0.74 1.45 1.12; O 0.80 -1.80 0.34; O 1.88 0.25 -1.07; Hf 1.43 -2.09 -1.57; Hf -3.06 0.15 0.90; Hf 1.40 0.66 2.90; O -0.63 -2.73 -1.76; O 2.80 -0.39 1.84; O 0.52 2.40 -2.40; O 0.99 -1.03 -3.25; La -1.57 -3.16 0.56"}}}}, "doubts": ["Some of these results are doubtful; see the notes after them."], "notes_on_the_results": {"doubts": ["At charge 0 in cell 2, in r²SCAN, r²SCAN+rVV10, PBEsol, HSE06 and DD-PBE0, an electron lies in the film, away from the guest.", "At charge +1 in cell 1, in r²SCAN, r²SCAN+rVV10, PBEsol, HSE06 and DD-PBE0, an electron lies in the film, away from the guest."]}, "run_times": ["the guest's starting places, by geometry alone, 2 runs: 5 to 9 s each on 4 vCPUs (AMD EPYC 9755).", "relaxations with a learned potential, and not DFT, 24 runs (111 atoms): 4 to 20 s each on one shared H100.", "relaxations at each charge, in r²SCAN at the searches' cutoff, in our DFT code, 2 runs (111 atoms): 305 to 337 s each on one H100.", "relaxations at each charge, in r²SCAN at the searches' cutoff, in our DFT code, 14 runs (111 atoms): 422 to 8,640 s each on 4 vCPUs (AMD EPYC 9755).", "relaxations of the film with the guest taken out, in r²SCAN at the searches' cutoff, in our DFT code, 6 runs (110 atoms): 355 to 1,743 s each on 4 vCPUs (AMD EPYC 9755).", "single points in r²SCAN, with the search for lower states, in our DFT code, 6 runs (110 atoms): 130 to 900 s each on 8 vCPUs (AMD EPYC 9755).", "single points in r²SCAN, then r²SCAN+rVV10, then PBEsol, with the search for lower states, in our DFT code, 14 runs (110 to 111 atoms): 325 to 1,290 s each on 8 vCPUs (AMD EPYC 9755, Intel Xeon).", "single points in HSE06, then DD-PBE0, with the search for lower states, in our DFT code, 14 runs (110 to 111 atoms): 18 to 96 s each on one H100.", "the free atom in r²SCAN, in our DFT code (1 atoms): 185 s on 8 vCPUs (Intel Xeon).", "the free atom in r²SCAN+rVV10, in our DFT code (1 atoms): 312 s on 8 vCPUs (Intel Xeon).", "the free atom in PBEsol, in our DFT code (1 atoms): 91 s on 8 vCPUs (AMD EPYC).", "the free atom in HSE06, in our DFT code (1 atoms): 146 s on 8 vCPUs (AMD EPYC).", "the free atom in DD-PBE0, in our DFT code (1 atoms): 262 s on 8 vCPUs (Intel Xeon).", "the guest's own crystal, relaxed in r²SCAN, in our DFT code (1 atoms): 25 s on 8 vCPUs (Intel Xeon).", "the guest's own crystal, relaxed in r²SCAN+rVV10, in our DFT code (1 atoms): 25 s on 8 vCPUs (Intel Xeon).", "the guest's own crystal, relaxed in PBEsol, in our DFT code (1 atoms): 19 s on 8 vCPUs (AMD EPYC)."]}